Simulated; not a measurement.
{"material": "amorphous In₈₃Sn₁₀Si₇ oxide", "family": "amorphous oxide semiconductors", "design": {"base": "In", "second": "Si", "second_percent": 7, "third": "Sn", "third_percent": 10, "fourth": null, "fourth_percent": 0}, "nominal_atomic_percent": {"In": 32.11, "O": 61.32, "Si": 2.71, "Sn": 3.87}, "method": "One cell of this glass, which learned potentials quenched from the melt and DFT then relaxed. One cell's values scatter about the glass's. Springs kept the hot anions from pairing. So fast a quench leaves more disorder than a real glass has, and the composition may really crystallise or unmix. VASP then calculated the cells in r²SCAN+rVV10 at one k-point, without spin. A cell counts as relaxed if no force is over 0.15 eV/Å. A learned potential proposes how the ions follow a strain or a field, and directions in which it slides are pinned. That can leave one cell's modulus a fifth too high. The moduli are Voigt's averages, an upper bound. Neighbours are counted within 1.32 times the cation's usual distance to its three nearest anions, and their means are over the cations. The mean bond length averages each kind of bond's median. The formation energy is from the elements' crystals and molecules, whose runs had their own cutoff and k-meshes, with no correction. The electrons' responses are plain r²SCAN's. The spectrum is of independent electrons on a finer mesh, with the empty bands raised by HSE06's shift. Tauc's line is fitted where α is 30,000 to 200,000 per cm, and no gap is given where it ends well below the cells' lowest transitions. The index is at 633 nm, from ε∞ in a finite field, with that spectrum's dispersion.", "check_against_measurements": {"summary": "Against measurements on dense films and bulk glasses of oxides and oxynitrides, this method's mean error, and its root-mean-square error in a change, were: density 1% low and 5% (45 cases); Young's modulus 18% low and 21% (29 cases); index 1% high and 3% (34 cases); dielectric constant κ 3% low and 37% (76 cases); Tauc gap 13% low and 23% (31 cases, and 1 with no value). Over amorphous materials of all sorts, they were 1% high and 2% for 50 bond lengths, and 1% high and 13% for 53 coordination numbers. No formation energy or thermal conductivity was compared.", "properties": {"density": {"bar": "met", "least_change_taken_as_resolved": "12%"}, "Young's modulus": {"bar": "missed, with an error in a change of 21% (23% among films), against a bar of 11% and 64% for predicting no change", "least_change_taken_as_resolved": "26%"}, "refractive index": {"bar": "missed, with an error in a change of 4.1% among films, against a bar of 3.5% and 19% for predicting no change", "least_change_taken_as_resolved": "7%"}, "dielectric constant κ": {"bar": "missed, with an error in a change of 37% (45% among films), against a bar of 15% and 90% for predicting no change", "least_change_taken_as_resolved": "57%"}, "mean bond length": {"bar": "missed, with an error in a change of 2.7% among films, against a bar of 2% and 22% for predicting no change", "least_change_taken_as_resolved": "4%"}, "mean coordination number": {"bar": "missed, with an error in a change of 13% (15% among films), against a bar of 10% and 69% for predicting no change", "least_change_taken_as_resolved": "17%"}}}, "atoms_in_the_cell": {"In": 32, "O": 60, "Si": 2, "Sn": 4}, "density_g_per_cm3": 6.667, "youngs_modulus_gpa": 110.732, "mean_coordination": 5.579, "mean_bond_length_angstrom": 2.137, "formation_energy_ev_per_atom": -1.862, "bulk_modulus_gpa": 102.838, "shear_modulus_gpa": 41.927, "failures": [], "structure_from_the_learned_potential": {"cubic_cell_side_angstrom": 10.897, "positions_angstrom": {"In": [[1.647, 0.386, 1.6], [10.784, 6.359, 9.587], [4.816, 6.376, 10.805], [0.571, 9.343, 4.317], [3.73, 1.279, 10.155], [6.566, 5.592, 2.883], [2.176, 4.593, 1.054], [6.317, 9.314, 8.316], [8.121, 7.497, 0.134], [9.261, 9.233, 6.942], [0.795, 3.508, 4.042], [7.173, 1.007, 1.363], [3.389, 7.837, 3.108], [6.061, 10.678, 4.092], [8.649, 9.18, 3.008], [4.693, 2.886, 2.059], [10.622, 2.676, 9.973], [2.076, 4.326, 8.312], [9.889, 3.837, 6.827], [9.222, 0.856, 4.769], [0.555, 7.699, 1.579], [4.055, 0.02, 7.038], [3.894, 7.073, 7.731], [5.078, 3.846, 8.39], [6.513, 2.517, 5.273], [5.936, 7.831, 5.31], [4.281, 4.853, 5.167], [9.281, 6.318, 4.576], [7.475, 6.077, 7.683], [1.874, 9.116, 9.275], [7.426, 3.995, 10.503], [0.864, 1.013, 7.062]], "O": [[2.851, 2.343, 0.994], [8.777, 6.63, 9.272], [3.396, 2.664, 8.711], [2.0, 7.894, 4.824], [1.739, 9.33, 2.471], [6.326, 5.308, 9.284], [0.662, 2.903, 7.868], [5.733, 3.894, 3.765], [10.181, 10.681, 3.2], [0.975, 4.425, 10.226], [7.446, 1.461, 3.658], [2.891, 3.395, 4.25], [10.699, 10.508, 5.967], [0.167, 5.208, 5.056], [3.699, 5.416, 9.12], [5.138, 0.536, 0.777], [8.24, 2.105, 6.464], [9.477, 9.008, 0.716], [10.614, 2.384, 5.358], [4.403, 1.353, 3.574], [0.233, 0.845, 0.15], [6.43, 2.47, 9.215], [4.747, 9.133, 4.171], [0.332, 4.076, 2.131], [6.562, 2.972, 1.203], [2.818, 10.331, 0.006], [8.924, 3.475, 8.826], [8.018, 10.469, 8.184], [6.622, 8.766, 10.319], [8.795, 4.908, 2.948], [1.221, 7.579, 10.53], [5.755, 0.625, 6.013], [10.521, 9.16, 8.845], [6.86, 5.99, 0.866], [10.213, 7.812, 3.265], [2.734, 5.432, 6.495], [7.458, 8.047, 7.011], [8.324, 0.906, 10.539], [4.108, 8.09, 9.623], [8.08, 9.896, 4.997], [10.076, 1.016, 8.631], [4.593, 7.98, 1.35], [0.26, 5.521, 7.731], [9.972, 6.145, 0.874], [5.497, 6.184, 6.649], [4.796, 6.423, 3.922], [6.964, 10.021, 2.211], [4.788, 8.881, 6.931], [1.945, 7.762, 7.691], [4.243, 4.763, 1.133], [2.051, 6.363, 2.195], [5.085, 3.421, 6.415], [10.259, 7.699, 5.942], [8.378, 5.091, 6.116], [7.484, 7.247, 3.899], [2.266, 10.857, 8.182], [9.253, 3.62, 0.582], [1.655, 1.381, 3.419], [2.717, 1.096, 5.76], [4.938, 10.747, 9.062]], "Si": [[9.774, 4.71, 1.668], [2.994, 1.718, 4.292]], "Sn": [[8.044, 1.574, 8.429], [4.808, 9.53, 0.114], [9.774, 10.466, 10.15], [1.11, 6.685, 6.196]]}}, "structure_relaxed_by_dft": {"cubic_cell_side_angstrom": 10.876, "positions_angstrom": {"In": [[1.655, 0.392, 1.592], [10.773, 6.373, 9.548], [4.823, 6.364, 10.785], [0.567, 9.331, 4.305], [3.738, 1.279, 10.139], [6.537, 5.582, 2.866], [2.18, 4.601, 1.043], [6.296, 9.277, 8.307], [8.121, 7.472, 0.134], [9.234, 9.212, 6.926], [0.787, 3.494, 4.027], [7.185, 1.028, 1.377], [3.378, 7.825, 3.109], [6.044, 10.674, 4.078], [8.616, 9.149, 2.997], [4.686, 2.876, 2.053], [10.601, 2.672, 9.955], [2.064, 4.318, 8.302], [9.868, 3.823, 6.81], [9.209, 0.848, 4.758], [0.552, 7.693, 1.576], [4.061, 0.036, 7.029], [3.883, 7.058, 7.717], [5.057, 3.842, 8.374], [6.521, 2.537, 5.27], [5.926, 7.829, 5.295], [4.27, 4.846, 5.154], [9.26, 6.299, 4.559], [7.461, 6.053, 7.658], [1.887, 9.103, 9.27], [7.419, 4.0, 10.48], [0.866, 1.009, 7.052]], "O": [[2.839, 2.35, 0.985], [8.756, 6.603, 9.246], [3.38, 2.653, 8.695], [1.996, 7.88, 4.829], [1.743, 9.319, 2.47], [6.302, 5.309, 9.263], [0.66, 2.894, 7.858], [5.721, 3.882, 3.759], [10.143, 10.657, 3.184], [0.966, 4.432, 10.204], [7.445, 1.479, 3.645], [2.887, 3.388, 4.234], [10.677, 10.48, 5.957], [0.164, 5.191, 5.043], [3.677, 5.41, 9.122], [5.145, 0.555, 0.786], [8.234, 2.098, 6.457], [9.468, 8.99, 0.722], [10.598, 2.369, 5.352], [4.384, 1.332, 3.55], [0.24, 0.832, 0.143], [6.404, 2.467, 9.201], [4.727, 9.13, 4.159], [0.341, 4.075, 2.122], [6.557, 2.986, 1.202], [2.83, 10.309, 0.018], [8.896, 3.473, 8.808], [7.992, 10.44, 8.17], [6.628, 8.749, 10.309], [8.77, 4.89, 2.941], [1.241, 7.561, 10.519], [5.748, 0.648, 5.997], [10.499, 9.115, 8.833], [6.856, 5.973, 0.857], [10.195, 7.796, 3.263], [2.723, 5.41, 6.482], [7.44, 8.023, 6.997], [8.307, 0.902, 10.521], [4.125, 8.085, 9.604], [8.042, 9.872, 4.983], [10.053, 1.003, 8.606], [4.595, 7.958, 1.36], [0.239, 5.505, 7.705], [9.946, 6.135, 0.868], [5.485, 6.168, 6.632], [4.787, 6.417, 3.912], [6.94, 10.003, 2.196], [4.764, 8.869, 6.909], [1.926, 7.729, 7.7], [4.249, 4.764, 1.148], [2.046, 6.356, 2.198], [5.073, 3.415, 6.405], [10.225, 7.673, 5.935], [8.341, 5.059, 6.083], [7.468, 7.237, 3.875], [2.268, 10.832, 8.168], [9.239, 3.594, 0.584], [1.637, 1.372, 3.416], [2.711, 1.091, 5.753], [4.946, 10.74, 9.043]], "Si": [[9.756, 4.695, 1.663], [2.984, 1.711, 4.282]], "Sn": [[8.015, 1.565, 8.418], [4.826, 9.517, 0.139], [9.754, 10.44, 10.125], [1.1, 6.669, 6.185]]}}, "run_times": ["melt and quench on the learned potential PET-MAD-S 1.6 (with VASP's single points, to correct its pressure), 6 runs (98 to 101 atoms): 3,124 to 6,775 s each on 16 vCPUs (AMD EPYC, Intel Xeon).", "r²SCAN+rVV10 relaxation in VASP, 6 runs (98 to 101 atoms): 651 to 4,297 s each on 16 vCPUs (AMD EPYC).", "r²SCAN response to a field in VASP, 4 runs (98 to 101 atoms): 1,533 to 2,611 s each on 16 vCPUs (AMD EPYC, Intel Xeon).", "r²SCAN+rVV10 force constants in VASP, 4 runs (98 to 101 atoms): 809 to 1,222 s each on 16 vCPUs (Intel Xeon).", "r²SCAN+rVV10 elastic constants in VASP, 6 runs (98 to 101 atoms): 1,458 to 4,021 s each on 16 vCPUs (AMD EPYC, Intel Xeon).", "HSE06 levels in VASP, 4 runs (98 to 101 atoms): 262 to 421 s each on 16 vCPUs (AMD EPYC, Intel Xeon).", "r²SCAN optical spectrum in VASP, 4 runs (98 to 101 atoms): 1,844 to 2,174 s each on 16 vCPUs (AMD EPYC)."]}